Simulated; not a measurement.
{"formula": "Co2P", "space_group": "Pm", "property": "plasma frequency and Fermi velocity", "method": {"name": "r²SCAN", "program": "The DFT code and BoltzTraP2 26.3.1", "known_error": "In our tests on 28 metals, its plasma frequencies missed the measured ones by 13% in the median and were mostly too high, most of all in the magnets Fe and FeSn, at 1.7 and 2.6 times the measured."}, "notes": ["BoltzTraP2 interpolated the bands from 778 irreducible k-points. The sums over the Fermi surface are at 300 K, without spin–orbit coupling. The plasma frequency is Drude's, unscreened. All electrons are taken to have one mean free path λ, which isn't calculated. Correlations that make electrons heavier are left out.", "These are the figures of the magnetic order that is given, and can change much with that order.", "The remaining notes are on the crystal's structure and ground state.", "The crystal's structure is within 0.1 Å of space group P-6.", "r²SCAN puts the magnetic metals Cr, Fe and Co too low in energy beside many of their compounds, so one that has been made can seem unstable, most of all where that element is among its competing phases.", "A non-collinear magnetic order, of which none was calculated, may be lower.", "r²SCAN can give a metal moments that are too large, or that the real one lacks, and can choose the wrong order."], "caution": "Some of these results are doubtful; see the notes after them.", "structure": {"cell": {"a": 5.678, "b": 3.4, "c": 5.69, "beta": 119.65}, "sites": [["Co", "1a", 0, 0, 0], ["Co", "1a", 0.252, 0, 0.5182], ["Co", "1a", 0.5178, 0, 0.273], ["Co", "1b", 0.2833, 0.5, 0.8777], ["Co", "1b", 0.6391, 0.5, 0.6684], ["Co", "1b", 0.846, 0.5, 0.2411], ["P", "1a", 0.5895, 0, 0.9301], ["P", "1a", 0.9233, 0, 0.597], ["P", "1b", 0.2536, 0.5, 0.2601]], "relaxed_in": "r²SCAN", "starting_structure": "a calculated one from the Materials Project"}, "values": {"plasma_frequency_eV": 0.62, "rms_fermi_velocity_1e5_m_per_s": 0.97, "resistivity_times_mean_free_path_1e-16_ohm_m2": 143, "lowest_plasma_frequency_eV": 0.54, "highest_plasma_frequency_eV": 0.75, "resistivity_times_mean_free_path_along_best_axis_1e-16_ohm_m2": 103, "resistivity_times_mean_free_path_along_worst_axis_1e-16_ohm_m2": 189}, "ground_state": {"method": "r²SCAN", "program": "dft", "energy_above_hull_meV_per_atom": 59, "magnetic_order": "antiferromagnetic"}, "notes_on_the_results": {"notes": ["The plasma frequency is 0.75 eV at 2° from c, 0.54 along b and 0.54 at 2° from the normal to the bc plane, with a root mean square of 0.62.", "The resistivity times λ is 103 × 10⁻¹⁶ Ω m² along c, 164 normal to the bc plane and 189 along b, with a harmonic mean of 143.", "In this method it has few carriers, whose number rests on a slight overlap of the bands, so these figures are only rough.", "The remaining notes are on the crystal's structure and ground state.", "The crystal's relaxation began in space group P-62m with 9 atoms in the primitive cell, and didn't keep that symmetry.", "The crystal lies 59 meV per atom above another structure of this formula, one built by analogy with a form of Rh₂P, in space group Fm-3m.", "Another structure of this formula, a measured one (COD 9009202) in space group Pnma, lies 9 meV per atom below the crystal.", "The ground state's bands, in r²SCAN, touch or overlap only slightly, and that functional can close a real gap."]}, "run_times": {"this_property": ["r²SCAN single point with band energies, 6 runs (18 atoms, 750 k-points, spin-polarised): from 55 s (bands at 105 k-points) to 1.9 min (bands at 296 k-points) on 16 vCPUs (AMD EPYC), summing to 9.1 min.", "BoltzTraP2, band interpolation and Boltzmann transport, 3 runs (18 atoms, 16 bands): from 5 s (105 irreducible k-points) to 8 s (778 irreducible k-points) on 4 vCPUs (AMD EPYC), summing to 18 s.", "Together these used 2.5 vCPU-hours."]}}